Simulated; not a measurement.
{"formula": "ScNi2Si3", "space_group": "I4/mmm", "property": "magnetic ground state among collinear orders", "method": {"name": "r²SCAN", "program": "dft", "known_error": "On metals of V to Ni other than oxides and halides in our tests, it told rightly whether a magnet has a net moment or is an antiferromagnet in 82 of 96, made strong magnets' net moments 14% too large on average, and gave moments to 13 of 22 that have no magnetic order."}, "notes": ["The moments are spins alone, and a site's is that within a sphere whose radius is about 0.4 of its atom's shortest bond.", "A label such as Ni1 counts that element's sites, in the structure's order.", "Moments that are too large can reverse the polarisation's sign, as they do in iron.", "In our tests r²SCAN made most magnetic metals' net moments too large, a few by over half. A weak moment can be several times too large, and even a large one may not be real."], "caution": "Some of these results are doubtful; see the notes after them.", "structure": {"cell": {"a": 3.774, "c": 23.645}, "sites": [["Sc", "4e", 0, 0, 0.1499], ["Ni", "4d", 0, 0.5, 0.25], ["Ni", "4e", 0, 0, 0.4005], ["Si", "4e", 0, 0, 0.3061], ["Si", "8g", 0, 0.5, 0.05]], "relaxed_in": "r²SCAN", "starting_structure": "a calculated one from the Materials Project"}, "values": {"magnetic_order": "ferromagnetic", "kind_of_order_is_decided_in_this_method": false, "net_moment_μB_per_formula_unit": 0.35, "magnetisation_T": 0.049, "site_moments_μB": {"Ni1": 0.34}, "spin_polarisation_at_fermi_level_percent": -4, "list_of_orders": [{"order": "parallel spins", "energy_meV_per_magnetic_atom": 0}, {"order": "spins opposed in all of the Ni1–Ni1 pairs at 11.82 Å", "energy_meV_per_magnetic_atom": 0.7}, {"order": "no moments", "energy_meV_per_magnetic_atom": 12.1}]}, "ground_state": {"method": "r²SCAN", "program": "dft", "energy_above_hull_meV_per_atom": 12}, "notes_on_the_results": {"notes": ["By their coarse meshes of k-points, the list's energies can be several meV off.", "The polarisation is averaged over about 0.1 eV, and is negative since it favours the minority spin.", "The magnetic order is undecided, since the lowest states are too close to rank with confidence. One of them has opposed spins and no net moment, and the values are for another. DFT often gives a metal weak moments that the real one lacks, so this one's may not be real.", "No state is clearly lower than this one, of those found from ten collinear starts. The list's distances and energies, per magnetic atom, are from rougher runs with fewer k-points, on the structure relaxed from parallel spins. With the full k-points, and relaxed only where that promised a gain, the best other state lies 0.3 meV per magnetic atom lower. That is so slight that parallel spins are shown by convention. The atoms that count as magnetic here are half of the Ni."]}}